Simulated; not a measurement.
{"material": "amorphous SiO₂/largely crystalline HfO₂ with an oxide layer of Zr, at 3.6×10¹⁴ cations/cm²", "family": "thinner and thicker dipole layers between amorphous silica and largely crystalline hafnia", "design": {"dopant": "Zr", "codopant": null, "share": 50, "cations": 4}, "added_cations_1e14_per_cm2": {"Zr": 3.63}, "method": "Learned potentials made this structure. NEP89 quenched the two films, and PET-MAD relaxed them, and then, with every mass set to 25 u, melted the middle of the stack at 5000 K, held it at 3200 K for 4.5 ps, cooled it to 1400 K in 9 ps and then to 100 K, and relaxed it. r²SCAN at 500 eV (PAW, Γ point, dipole correction) then relaxed it for up to 12 steps, towards 0.12 eV/Å. Atoms tagged 0 stayed where the potentials put them, and those tagged 2 moved as one body. The undoped stacks' and crystalline oxides' values were calculated beforehand in the DFT code, with the same PAW files. A threshold shift is the vacuum step of a blank, which is the same stack with a layer of HfO₂, less this stack's. The blank's layer has as many cations as this one. What HSE06 adds to the blank is taken from a blank with eight. No cell was tested for whether bonds still join the silica to the hafnia.", "check_against_measurements": "At this dose the method failed its check. With La, Al and Y, mean shifts from the blank were 0.165 V off, where predicting no shift gives 0.166, though the three came out in the measured order. From the stack with no layer, which wasn't the check's zero, they were 0.05 V off. The measured values were interpolated or scaled from other doses, and the other elements and quantities are unchecked at this one. No measured shift was compared for Zr.", "limits": "There is no silicon channel, gate metal or fixed charge, and the layer was put at the interface by hand. The potentials have no explicit long-range electrostatics. PET-MAD's energies favour large dipoles more than r²SCAN's do, so it probably exaggerates differences between layers. The slab's free faces can set its gap. The melt's height is fixed by an assumed volume for each oxide, which the added thickness mostly repeats.", "note": "This is one small glass. Its step scatters from glass to glass by 0.6 to 1.2 V, depending on the layer, so only the mean of many is a prediction. A state's shares are as the DFT code divides it among the atoms, and another division would give other shares.", "zero_of_the_shifts": "The blank only adds HfO₂ to HfO₂, which should shift nothing, yet its vacuum step lies 0.21 ± 0.05 V from that of the stack with no layer, for an unknown cause. So the zero of these shifts is unsure by about that much, and those from the blank were mostly more negative than the measured ones. This layer's mean shift is negative from the blank and positive from the stack with no layer, so the calculation doesn't show which way it moves a threshold.", "threshold_shift_of_all_cells_V": {"mean": -0.005, "standard_error": 0.066, "cells": 126, "mean_from_the_stack_with_no_layer": 0.207}, "r2SCAN": {"vacuum_step_hafnia_less_silica_eV": -0.998, "slab_gap_eV": 3.993, "highest_filled_state_shares": {"O": 0.94, "Si": 0.0, "Hf": 0.05, "Zr": 0.0}, "lowest_empty_state_shares": {"O": 0.47, "Si": 0.0, "Hf": 0.51, "Zr": 0.02}, "threshold_shift_V": -0.273, "largest_force_left_eV_per_angstrom": 0.064, "dopants": {"Zr": {"effective_coordination_number": 4.65, "oxygen_bond_angstrom": 2.047, "share_of_its_oxygens_on_Si": 0.41, "share_of_its_oxygens_on_Hf": 0.59}}, "Si_O_Si_bridges": 40, "oxygens_on_one_Si": 16, "O_O_bonds": 0}, "structure_from_the_learned_potentials": {"cell_angstrom": [10.5, 10.5, 28.0], "elements": "O O Si Si O O O O O Si O O O Si Si Si O O Si O Si O O Si O Si O Si O O O O O O O Si Si O Si O Si Si Si O O O Si Si O Si O O O O Si O O Si O O O O O O Si O O O O O Si O Hf O O O O Hf Hf Hf O O O O O Hf O Hf O Hf O O O O Hf Hf O O Hf O O O Hf Hf Hf O O O O Hf O O Hf O O Hf Hf O O O O O O O O Hf O Hf O O O O Hf O O O Hf Hf O Hf O O Hf O O O O O O Zr O O O Zr Zr Zr", "tags": "010111000101001111101011001110110110000000100001010000011011101101010011221212221111212121112222121211121222112221121122122111121112122122211212111111111111", "positions_angstrom": [[4.548, 9.423, 6.278], [9.932, 3.706, 9.184], [1.286, 8.733, 8.887], [0.918, 0.882, 9.89], [6.917, 0.125, 15.371], [4.528, 2.76, 10.771], [8.358, 1.677, 8.448], [8.595, 7.397, 7.742], [8.01, 4.345, 7.553], [4.42, 6.607, 10.244], [7.079, 8.586, 5.788], [9.957, 1.048, 10.533], [4.397, 6.359, 8.665], [4.321, 5.8, 7.168], [5.206, 9.305, 11.655], [5.491, 1.535, 11.117], [6.926, 4.732, 13.174], [7.294, 7.049, 12.179], [9.664, 4.666, 10.442], [0.946, 1.65, 8.43], [9.326, 7.304, 9.228], [2.76, 8.645, 8.2], [6.468, 1.3, 9.88], [10.025, 1.768, 14.493], [8.089, 6.135, 5.562], [7.242, 4.876, 6.209], [6.828, 9.523, 11.568], [3.231, 2.596, 9.799], [4.571, 0.228, 11.244], [6.336, 0.711, 5.306], [4.793, 8.139, 10.619], [2.942, 6.375, 10.871], [6.229, 2.314, 7.346], [7.653, 9.009, 17.147], [2.272, 4.528, 12.673], [0.662, 1.818, 6.819], [0.393, 9.435, 6.212], [3.767, 2.085, 8.28], [6.037, 2.273, 5.748], [2.039, 2.406, 6.244], [8.977, 3.139, 8.017], [6.831, 1.205, 8.346], [3.694, 1.944, 16.138], [0.237, 0.528, 5.913], [6.647, 10.227, 7.725], [4.456, 2.57, 5.607], [3.451, 2.866, 6.863], [8.024, 8.441, 11.833], [1.895, 8.942, 5.77], [2.123, 4.995, 11.133], [9.952, 2.892, 6.734], [6.951, 3.549, 5.236], [3.434, 4.455, 7.145], [9.718, 8.455, 5.619], [8.378, 7.651, 6.154], [2.543, 4.06, 9.87], [2.199, 1.615, 10.557], [3.227, 8.516, 6.626], [8.885, 8.368, 10.421], [0.511, 5.278, 11.1], [2.564, 0.807, 16.253], [3.613, 6.975, 6.298], [10.027, 0.405, 15.425], [5.532, 5.605, 10.888], [6.135, 9.835, 6.228], [8.824, 5.913, 9.88], [0.512, 7.299, 9.064], [9.619, 5.644, 14.097], [0.296, 9.447, 7.825], [5.799, 5.492, 6.602], [6.173, 5.877, 12.361], [1.318, 9.795, 10.078], [1.54, 0.094, 21.234], [5.375, 8.849, 20.755], [7.697, 1.908, 17.466], [0.171, 0.098, 22.707], [9.747, 7.168, 18.546], [9.377, 1.844, 22.334], [1.539, 7.094, 21.233], [9.377, 8.843, 22.337], [2.1, 8.721, 17.04], [0.349, 1.942, 17.65], [5.07, 1.823, 17.129], [7.407, 7.233, 15.361], [5.42, 7.097, 22.713], [3.168, 8.899, 18.746], [8.232, 0.094, 22.762], [0.884, 7.002, 17.327], [2.652, 1.844, 20.95], [8.86, 5.232, 18.88], [2.002, 10.435, 18.996], [4.499, 7.671, 15.944], [0.172, 7.097, 22.707], [8.231, 3.595, 22.761], [4.124, 8.843, 22.338], [6.788, 7.095, 21.239], [4.693, 9.1, 13.161], [0.124, 5.35, 20.75], [0.92, 10.445, 17.05], [7.9, 1.845, 20.951], [6.551, 1.772, 12.341], [9.494, 3.486, 19.338], [6.33, 3.714, 17.402], [1.539, 3.595, 21.233], [3.841, 7.65, 14.139], [8.231, 7.094, 22.764], [5.42, 0.096, 22.712], [7.9, 5.346, 20.95], [0.046, 1.522, 12.993], [6.422, 0.234, 17.413], [7.902, 8.844, 20.951], [5.42, 3.596, 22.713], [4.124, 5.344, 22.339], [8.463, 2.08, 14.071], [0.358, 5.069, 17.973], [4.125, 1.843, 22.34], [8.619, 9.07, 15.224], [5.047, 9.25, 17.946], [0.125, 8.849, 20.75], [5.374, 5.349, 20.756], [5.493, 5.494, 17.255], [0.171, 3.596, 22.705], [2.979, 3.595, 22.761], [10.219, 8.397, 16.181], [3.024, 3.328, 16.653], [9.115, 1.666, 18.873], [7.013, 3.922, 19.187], [6.789, 0.094, 21.24], [7.394, 0.057, 19.198], [7.169, 7.169, 19.046], [8.142, 4.934, 16.991], [2.98, 0.094, 22.762], [1.082, 5.559, 13.93], [0.124, 1.849, 20.748], [2.653, 8.845, 20.947], [9.868, 10.241, 18.404], [9.376, 5.344, 22.335], [6.788, 3.595, 21.239], [5.373, 1.85, 20.755], [1.084, 3.633, 16.83], [4.392, 1.933, 14.674], [2.979, 7.094, 22.76], [8.621, 8.744, 18.951], [2.652, 5.345, 20.949], [6.685, 3.553, 15.4], [1.935, 7.277, 13.743], [2.049, 7.217, 19.035], [0.216, 3.114, 15.111], [8.904, 3.727, 11.51], [6.376, 1.874, 14.41], [8.764, 8.955, 13.205], [1.504, 5.603, 15.862], [4.92, 6.31, 13.296], [6.076, 7.347, 17.088], [8.855, 1.839, 11.941], [7.891, 5.291, 14.882]]}, "structure_after_r2SCAN": {"cell_angstrom": [10.5, 10.5, 28.0], "elements": "O O Si Si O O O O O Si O O O Si Si Si O O Si O Si O O Si O Si O Si O O O O O O O Si Si O Si O Si Si Si O O O Si Si O Si O O O O Si O O Si O O O O O O Si O O O O O Si O Hf O O O O Hf Hf Hf O O O O O Hf O Hf O Hf O O O O Hf Hf O O Hf O O O Hf Hf Hf O O O O Hf O O Hf O O Hf Hf O O O O O O O O Hf O Hf O O O O Hf O O O Hf Hf O Hf O O Hf O O O O O O Zr O O O Zr Zr Zr", "tags": "010111000101001111101011001110110110000000100001010000011011101101010011221212221111212121112222121211121222112221121122122111121112122122211212111111111111", "positions_angstrom": [[4.548, 9.423, 6.278], [9.937, 3.68, 9.189], [1.286, 8.733, 8.887], [0.932, 0.874, 9.882], [7.018, -0.233, 15.403], [4.548, 2.684, 10.799], [8.358, 1.677, 8.448], [8.595, 7.397, 7.742], [8.01, 4.345, 7.553], [4.463, 6.548, 10.254], [7.079, 8.586, 5.788], [9.956, 1.044, 10.492], [4.397, 6.359, 8.665], [4.321, 5.8, 7.168], [5.252, 9.215, 11.71], [5.516, 1.462, 11.143], [6.939, 4.6, 13.17], [7.308, 6.916, 12.138], [9.704, 4.626, 10.462], [0.946, 1.65, 8.43], [9.332, 7.269, 9.229], [2.76, 8.645, 8.2], [6.459, 1.242, 9.878], [10.098, 1.407, 14.498], [8.089, 6.135, 5.562], [7.242, 4.876, 6.209], [6.878, 9.434, 11.699], [3.26, 2.569, 9.81], [4.624, 0.14, 11.29], [6.336, 0.711, 5.306], [4.88, 8.068, 10.638], [2.989, 6.339, 10.907], [6.229, 2.314, 7.346], [7.742, 8.648, 17.185], [2.31, 4.391, 12.638], [0.662, 1.818, 6.819], [0.393, 9.435, 6.212], [3.767, 2.085, 8.28], [6.037, 2.273, 5.748], [2.039, 2.406, 6.244], [8.977, 3.139, 8.017], [6.831, 1.205, 8.346], [3.785, 1.579, 16.171], [0.237, 0.528, 5.913], [6.647, 10.227, 7.725], [4.456, 2.57, 5.607], [3.451, 2.866, 6.863], [8.056, 8.308, 11.866], [1.895, 8.942, 5.77], [2.165, 4.957, 11.132], [9.952, 2.892, 6.734], [6.951, 3.549, 5.236], [3.434, 4.455, 7.145], [9.718, 8.455, 5.619], [8.378, 7.651, 6.154], [2.596, 4.04, 9.862], [2.21, 1.599, 10.558], [3.227, 8.516, 6.626], [8.878, 8.313, 10.431], [0.561, 5.256, 11.075], [2.654, 0.446, 16.303], [3.613, 6.975, 6.298], [10.126, 0.048, 15.434], [5.549, 5.499, 10.873], [6.135, 9.835, 6.228], [8.856, 5.867, 9.883], [0.512, 7.299, 9.064], [9.696, 5.299, 14.17], [0.296, 9.447, 7.825], [5.799, 5.492, 6.602], [6.194, 5.752, 12.356], [1.32, 9.789, 10.079], [1.626, -0.294, 21.269], [5.461, 8.461, 20.79], [7.783, 1.546, 17.506], [0.258, -0.29, 22.742], [9.845, 6.793, 18.615], [9.463, 1.456, 22.37], [1.626, 6.706, 21.268], [9.463, 8.455, 22.372], [2.165, 8.361, 17.092], [0.442, 1.602, 17.714], [5.159, 1.446, 17.149], [7.502, 6.89, 15.385], [5.506, 6.709, 22.748], [3.245, 8.525, 18.787], [8.318, -0.294, 22.798], [0.96, 6.625, 17.371], [2.738, 1.456, 20.986], [8.914, 4.869, 18.899], [2.09, 10.064, 19.045], [4.617, 7.404, 15.922], [0.259, 6.709, 22.743], [8.318, 3.207, 22.797], [4.21, 8.455, 22.373], [6.875, 6.707, 21.274], [4.7, 8.984, 13.198], [0.211, 4.962, 20.785], [1.01, 10.098, 17.103], [7.986, 1.457, 20.986], [6.595, 1.681, 12.354], [9.518, 3.126, 19.416], [6.409, 3.368, 17.407], [1.626, 3.207, 21.269], [3.867, 7.507, 14.162], [8.317, 6.706, 22.799], [5.506, -0.292, 22.747], [7.987, 4.958, 20.985], [0.086, 1.252, 12.97], [6.518, -0.127, 17.451], [7.989, 8.456, 20.986], [5.507, 3.208, 22.748], [4.21, 4.956, 22.374], [8.534, 1.766, 14.101], [0.377, 4.678, 17.958], [4.211, 1.455, 22.375], [8.708, 8.716, 15.262], [5.132, 8.89, 17.987], [0.212, 8.461, 20.786], [5.46, 4.961, 20.791], [5.587, 5.161, 17.218], [0.258, 3.208, 22.741], [3.066, 3.207, 22.797], [10.281, 7.987, 16.212], [3.134, 2.975, 16.679], [9.202, 1.313, 18.912], [7.031, 3.553, 19.208], [6.875, -0.294, 21.275], [7.477, -0.323, 19.237], [7.276, 6.779, 19.069], [8.201, 4.536, 17.008], [3.066, -0.294, 22.797], [1.159, 5.334, 13.986], [0.211, 1.461, 20.784], [2.739, 8.457, 20.982], [9.95, 9.868, 18.429], [9.462, 4.956, 22.371], [6.874, 3.207, 21.274], [5.46, 1.462, 20.79], [1.183, 3.27, 16.837], [4.462, 1.542, 14.7], [3.065, 6.706, 22.796], [8.704, 8.37, 18.992], [2.738, 4.957, 20.984], [6.719, 3.194, 15.37], [1.956, 7.075, 13.833], [2.143, 6.826, 19.065], [0.313, 2.719, 15.147], [9.01, 3.67, 11.568], [6.437, 1.495, 14.427], [8.844, 8.695, 13.242], [1.625, 5.246, 15.9], [4.929, 6.197, 13.264], [6.156, 7.016, 17.093], [8.907, 1.76, 11.958], [7.937, 4.947, 14.897]]}, "run_times": ["melt and quench of 2 cells with the learned potential PET-MAD, 64 runs (156 atoms): 1,876 to 5,556 s each on 4 vCPUs (AMD EPYC, Intel Xeon).", "r²SCAN relaxation, 128 runs (156 atoms): 100 to 693 s each on 16 vCPUs (AMD EPYC, Intel Xeon).", "HSE06 single point, 4 runs (156 atoms): 367 to 879 s each on 16 vCPUs (AMD EPYC, Intel Xeon)."]}